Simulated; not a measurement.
{"formula": "Sr3(PO4)2", "space_group": "R-3m", "property": "point defect", "of": {"defect": "Ba on Sr's site", "site": ["Sr", "3a", 0, 0, 0]}, "method": {"name": "r²SCAN supercell at one k-point, searched from several starting structures in PBEsol, corrected for its size, and set against HSE06's band edges", "program": "VASP 6.6.1, with our DFT code for the band edges and the permittivity, and pydefect 0.10.1 for the correction", "known_error": "This sort of defect wasn't checked systematically, but donors' levels deeper than 0.1 eV were 0.4 eV from measured ones on average, and anion vacancies' 0.6 eV; formation energies were 0.5 eV off for Schottky and Frenkel pairs, nearly all in halides, and a like calculation of neutral oxygen vacancies was 0.8 eV off."}, "notes": ["O₂ is taken as no richer than at 1000 K and 1 bar, and all else is at 0 K.", "An electron that might trap itself beside it wasn't sought. This Ba has its usual valence at a charge of 0, so at −2 the last electrons may be trapped on the host's atoms beside it. Only the nearest neighbours are listed, so longer bonds may be left out. HSE06 often makes so wide a gap too narrow, by a few tenths of an eV or, in the widest, by over 2 eV, so levels may lie further from one edge or both than is given, and one just inside the true gap may be missed. The edges' error also passes into the formation energies of charged states, and of those with a shallow or localised carrier.", "The remaining notes are on the crystal's structure and ground state.", "The gap in r²SCAN is typically 20 to 30% too narrow, by our tests."], "caution": "Some of these results are doubtful; see the notes after them.", "values": {"host_band_gap_eV": 7.44, "stable_charges": [0], "further_charges_may_be_stable": true, "transition_levels": [], "formation_energy_with_fermi_level_at_valence_band_top_eV": {"0": 0.39}, "formation_energy_with_fermi_level_in_mid_gap_eV": 0.39, "growth_for_these_energies": {"favours_the_defect": "most", "chemical_potentials_from_elements_at_0_K_eV": {"Ba": -4.8, "Sr": -4.85}, "in_equilibrium_with": ["solid Ba₃(PO₄)₂ from the Materials Project"]}}, "structure": {"cell": {"a": 5.391, "c": 19.821}, "sites": [["Sr", "3a", 0, 0, 0], ["Sr", "6c", 0, 0, 0.2066], ["P", "6c", 0, 0, 0.4067], ["O", "6c", 0, 0, 0.3294], ["O", "18h", 0.156, 0.844, 0.5668]], "relaxed_in": "r²SCAN", "starting_structure": "a measured one from the Crystallography Open Database"}, "ground_state": {"method": "r²SCAN", "program": "our DFT code", "energy_above_hull_meV_per_atom": 0, "magnetic_order": "none"}, "notes_on_the_results": {"notes": ["Charges from +2 to −2 were calculated, in a supercell of 78 atoms whose images lie 10.6 Å apart. There, at one mean-value k-point, away from Γ, VASP relaxed 18 defect structures with PBEsol, and then, with r²SCAN, the best at each charge that the defect held. A relaxation stops, often at its first step in the second functional, once it is predicted to gain under 4 meV more in the first or 8 meV in the second, and that gain is counted. One that runs out of steps may have up to 50 meV left. The size correction (after Kumagai and Oba) uses a static permittivity of 8.3 to 19.8 by axis. Of two sites it is on the one that is lowest at a charge of 0, by 0.06 eV in PBEsol. Its other charges were started only there, and on another site its levels may differ.", "Aligned by the mean electrostatic potential, HSE06's valence-band top lies 0.83 eV below r²SCAN's, and its conduction-band bottom 0.17 eV above r²SCAN's, whose gap is 6.44 eV with the supercell's settings. Unless it is said below, a deep level stays put while those edges move, so its depth changes by that edge's shift.", "At a charge of 0, it has 12 O at 2.67 to 3.10 Å, where Sr had 12 O at 2.58 to 3.11 Å. At a charge of −2, it has 11 O at 2.65 to 3.17 Å and 1 P at 3.19 Å, where Sr had 12 O at 2.58 to 3.11 Å (of which 1 O is now 4.26 Å away), and one O atom has moved 1.1 Å away from the defect's site. At a charge of +1 the defect has the localised hole. It is shared by two O, which close from 3.08 to 2.35 Å and hold 43% of its orbital each.", "The following capture's numbers are only for information, and aren't settled, since the energy of one of its two charges isn't. At a charge of +1 the defect can capture an electron from the conduction-band bottom, which frees 6.50 eV. The atoms then move, by 4.2 amu^½ Å in mass-weighted distance, and give 1.81 eV to phonons, so the emission peaks at 4.69 eV. Of that relaxation, 0.50 eV is the correction for the cell's size, mostly for the ions' polarisation beyond it. The motion and its forces are only those within the cell. By the forces that set off that motion, the phonons' mean energy is 66 meV, and so the Huang–Rhys factor is 27. That makes the band 0.82 eV wide at half its height in the cold, and 0.88 eV at 300 K. The two states' parabolas cross 3.0 eV up, which is the classical barrier to capture without light. Any error in HSE06's gap passes into these energies.", "At a charge of −2, but for the move of the conduction-band bottom to HSE06's, electrons are bound hardly more deeply than in the perfect crystal, if at all, and may lie on the host. So that charge isn't counted. A hole traps itself beside it by 0.94 eV, and in the perfect crystal by 0.99 eV, so the defect hardly binds it, and the energy and levels at a charge of +1 aren't counted. Whether a charge more negative than 0 is stable isn't known, since that turns on an energy that this method can't give.", "These numbers aren't settled, and are only for information. With the Fermi level at the valence-band top, the formation energy came out at −0.55 eV at a charge of +1, 8.04 eV at −1 and 13.95 eV at −2. A localised carrier's energy is from an orbital of the distorted cell without it, and moves with its band edge from r²SCAN to HSE06. Counted from the valence-band top, the runs put the level (+1/0) at 0.94 eV and the level (0/−2) at 6.78 eV."]}, "run_times": {"this_property": ["Our DFT code, r²SCAN single point (13 atoms, 108 k-points): 6 s on 4 vCPUs (AMD EPYC).", "Our DFT code, HSE06 single point with band energies (13 atoms, 36 k-points, bands at 3 k-points): 30 s on 16 vCPUs (AMD EPYC).", "Our DFT code, r²SCAN single point with band energies (13 atoms, 128 k-points, bands at 4 k-points): 10 s on 4 vCPUs (AMD EPYC).", "Our DFT code, r²SCAN DFPT Γ-point phonons, permittivity and Born charges with their ground state (13 atoms, 108 k-points, further k-points of its own for the field's response): 18 s on 16 vCPUs (AMD EPYC).", "pydefect, finite-size charge corrections, 21 runs: 2 to 5 s each on 4 vCPUs (AMD EPYC), summing to 55 s.", "Its runs, timed or not, include those on the perfect crystal, and any on an element, but not those behind its hull of competing phases."]}}